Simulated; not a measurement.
{"formula": "Ba2La3Sn4", "space_group": "P2_1/c", "property": "magnetic moments under pressure", "method": {"name": "r²SCAN, from cells of slightly less and more volume with the shape and atoms relaxed, at 0 K", "program": "dft", "known_error": "In our tests of r²SCAN on three strongly magnetic metals, the net moment's fall with pressure was within 12% of the measured one in two of them, but three times too small in YFe₂, and in 29 crystals whose d ln m/d ln V was 1 or more, another meta-GGA found no magnetic order in half, and typically differed by a factor of two in the rest."}, "notes": ["The values leave out spin–orbit coupling.", "The remaining notes are on the crystal's structure and ground state.", "r²SCAN can give a metal moments that are too large, or that the real one lacks, and can choose the wrong order."], "caution": "The crystal's structure or ground state is in some doubt; see the notes after the results.", "structure": {"cell": {"a": 8.856, "b": 8.996, "c": 8.617, "beta": 106.78}, "sites": [["Ba", "4e", 0.3071, 0.1773, 0.4292], ["La", "2a", 0, 0, 0], ["La", "4e", 0.2533, 0.6722, 0.2462], ["Sn", "4e", 0.0037, 0.6205, 0.8728], ["Sn", "4e", 0.4161, 0.5383, 0.6237]], "relaxed_in": "r²SCAN", "starting_structure": "a guess, made by putting other elements into another crystal's structure, and relaxing or resizing it with learned potentials"}, "values": {"log_moment_slope_with_log_volume": 0.9, "hydrostatic_bulk_modulus_GPa": 41.8}, "ground_state": {"method": "r²SCAN", "program": "dft", "energy_above_hull_meV_per_atom": 0, "magnetic_order": "ferromagnetic", "kind_of_order_is_decided_in_this_method": false}, "notes_on_the_results": {"notes": ["With 2% less and more volume (steps of 0.02 in ln V), and the shape and atoms relaxed, in the same magnetic order, the pressure changes by +0.87 and −0.80 GPa, which is a bulk modulus of 41.8 GPa. Each 1% of volume changes a by 0.31%, b by 0.34% and c by 0.33%, and the angles too.", "The integral of the spin density's size, which is 0.12 μB per atom, changes by −1.94% when squeezed and by +1.67% when stretched, so d ln m/d ln V is 0.90. The net moment changes by −0.015 and +0.012 μB per formula unit.", "The remaining notes are on the crystal's structure and ground state.", "The magnetic order is undecided, since the lowest states are too close to rank with confidence."]}, "run_times": {"this_property": ["r²SCAN relaxation in a fixed cell, 7 runs (18 atoms, 144 k-points, spin-polarised): from 2.5 min (1 step) to 8.4 min (4 steps) on 16 vCPUs (Intel Xeon), summing to 35 min."]}}